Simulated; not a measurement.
{"what": "The passage of one Bi atom through monolayer 1T-PtSe₂ with one Se vacancy in the upper face.", "series": ["Metals through monolayer 1T-PtSe₂ with one Se vacancy in the upper face (the metal changes)", "Bi through openings in monolayer 1T-PtSe₂ (the opening changes)", "Bi through sheets with one chalcogen vacancy in the upper face (the sheet changes)"], "method": "Plane-wave PAW DFT in our DFT code, with a smooth cutoff about 570 eV, Gaussian smearing of 0.01 eV, a dipole correction and a search for lower electronic states at each minimum and top. Structures, and every value that names no other method, are from r²SCAN+rVV10 on Γ alone, at its own lattice constant. The values of HSE06+rVV10, rev-vdW-DF2, RPBE are single points at those structures, and not their own minima or saddles. HSE06's rVV10 has our DFT code's own fitted damping. RPBE has no dispersion. Each value under energies includes the change that r²SCAN+rVV10 gave on a Γ-centred 3×3 k-mesh. The periodic cell is neutral, with one guest, and the sheet free-standing, with no substrate, metal film or field. Energies are static, with no zero-point or thermal terms, and with collinear spin and no spin–orbit coupling.", "search": "The learned potential PET-MAD-S 1.6 proposed the structures: it dropped the atom on up to ten spots of each face (or of one, where they're alike) and put it at 16 random places in the sheet, all within 2.7 Å of the defect's middle, and relaxed 14 ways through, of which 2 had their minima relaxed in DFT. The minima and tops given here were then relaxed in r²SCAN+rVV10, with every atom free and the cell fixed, the tops by a climbing elastic band. The atom was also dropped into the widest channel in r²SCAN+rVV10 itself. The path is the lowest over all those hops, which may be joined through copies by symmetry. Hops that looked far lower than the highest weren't climbed. No path was tried on which the atom stays behind in place of one of the sheet's, so a lower route may exist.", "lab_check": "The barriers are unchecked, as we found no measured one for a metal's passage through a known opening. Against related measurements, mostly on supported sheets or bulk crystals, r²SCAN+rVV10 missed two of our marks. Taking a top under the free atom's energy plus 0.3 eV as passable, it gave 4 of 5 reported outcomes (3 of them inferred with DFT's help), but not the only one that was blocked, Au at bilayer silica. For K on graphene it gave a binding 46% (0.46 eV) stronger, and a height just over 7% lower, than those on graphite, against marks of 25% and 7%. It met our marks on 6 bond lengths in graphene's holes (1.2% off on average; 4 are EXAFS fits of N-doped carbon powders) and on adatoms' sites and magnetism (5 of 6 right, but not Co's site).", "known_errors": "The search can miss a lower path or minimum. A second one, with other random starts and twice the effort, moved 5 of 58 random cases' barriers by over 0.1 eV: one down by 0.4 eV (53%), and four up by 8 to 14%. Another learned potential led DFT to a barrier over 0.1 eV lower in 2 of 27 (by 4 to 5%), and to such a deeper minimum in 1 of 28 (by 7% of its binding). Cells about twice as large moved 10 barriers by 0.05 eV on average (1.5% of their mean, but 45% of the smallest), and their binding energies by up to 7%, though the cases that depend most on the k-mesh weren't among them. In 4 cases VASP, on the same structures, differed by up to 0.02 eV in the barrier (at most 8%) and up to 0.13 eV in the binding energy (29% of that one).", "definitions": "A minimum counts if the guest has pulled none of the sheet's atoms from its place and lies within 3.5 Å of the defect's axis, or else only where no other was found. A landing is the lowest such one that an atom dropped from that side relaxed into, which can lie within the sheet, or at which the proposed paths stopped at over 1.8 Å from the middle on that side, if the way from there has the same top. A barrier is the path's top over that landing, so it leaves out the energy to get away again afterwards. The binding energy is the free atom's and the empty sheet's, less that of the deepest minimum that counts, which needn't lie on the path. A height is over the sheet's middle plane, as that lies about the atom. The solid metal is rhombohedral Bi.", "doubts": ["Some of these results are doubtful; see the notes after them."], "empty_sheet": {"cell": "Pt16Se31", "unstrained_lattice_constant_A": 3.684, "faces_are_alike": false, "widest_straight_channel_radius_to_the_nuclei_A": 2.09, "cell_moment_muB": {"r²SCAN+rVV10": 0.0, "HSE06+rVV10": 0.0, "rev-vdW-DF2": 0.0, "RPBE": 0.0}, "highest_filled_and_lowest_empty_level_from_the_upper_vacuum_eV": {"r²SCAN+rVV10": [-5.75, -4.65], "HSE06+rVV10": [-5.93, -4.52]}, "about": "This is the lowest form that was found from starts near the plain cut. One whose atoms have hopped to other sites could be lower.", "largest_move_as_the_opening_relaxed_A": 0.09}, "free_atom_moment_muB": {"r²SCAN+rVV10": 3.0, "HSE06+rVV10": 3.0, "rev-vdW-DF2": 3.0, "RPBE": 3.0}, "energies": {"barrier_from_above_eV": {"r²SCAN+rVV10": 3.34, "HSE06+rVV10": 3.48, "rev-vdW-DF2": 2.88, "RPBE": 2.62}, "barrier_from_below_eV": {"r²SCAN+rVV10": 1.28, "HSE06+rVV10": 1.39, "rev-vdW-DF2": 1.07, "RPBE": 1.03}, "binding_energy_eV": {"r²SCAN+rVV10": 3.56, "HSE06+rVV10": 3.9, "rev-vdW-DF2": 3.54, "RPBE": 2.47}, "top_over_the_free_atom_eV": {"r²SCAN+rVV10": -0.22, "HSE06+rVV10": -0.42, "rev-vdW-DF2": -0.66, "RPBE": 0.15}, "deepest_minimum_over_the_solid_metal_eV": {"r²SCAN+rVV10": -1.02}, "top_over_the_solid_metal_eV": {"r²SCAN+rVV10": 2.32}, "deepest_minimum_over_an_adatom_on_the_perfect_sheet_eV": {"r²SCAN+rVV10": -2.78, "HSE06+rVV10": -2.87, "rev-vdW-DF2": -2.45, "RPBE": -2.26}, "top_over_an_adatom_on_the_perfect_sheet_eV": {"r²SCAN+rVV10": 0.55, "HSE06+rVV10": 0.6, "rev-vdW-DF2": 0.43, "RPBE": 0.36}}, "rates": {"about": "log₁₀ of the passages a second of an atom at the upper landing, by Arrhenius's law with an assumed, and not calculated, attempt frequency of 10¹³ per second. It leaves out getting away on the far side, and the atom's leaving by easier ways.", "at_100_C": {"r²SCAN+rVV10": -32.1, "HSE06+rVV10": -34.0, "rev-vdW-DF2": -25.9, "RPBE": -22.4, "spread_in_decades": 11.6}, "at_400_C": {"r²SCAN+rVV10": -12.0, "HSE06+rVV10": -13.1, "rev-vdW-DF2": -8.6, "RPBE": -6.6, "spread_in_decades": 6.4}}, "landing_from_above": {"nearest_neighbours_A": {"Pt": [2.69, 2.74, 2.76]}, "guest_hirshfeld_moment_muB": 0.14, "guest_bader_charge_e": 0.74, "largest_move_of_a_sheet_atom_A": 0.18, "cell_moment_muB": {"r²SCAN+rVV10": 1.0, "HSE06+rVV10": 1.0, "rev-vdW-DF2": 1.0, "RPBE": 1.0}, "highest_filled_and_lowest_empty_level_from_the_upper_vacuum_eV": {"r²SCAN+rVV10": [-5.36, -5.21], "HSE06+rVV10": [-5.58, -5.19]}}, "landing_from_below": {"nearest_neighbours_A": {"Se": [2.63], "Pt": [2.74]}, "guest_hirshfeld_moment_muB": 0.42, "guest_bader_charge_e": 0.77, "sheet_bonds_opened": ["Pt–Se from 2.52 to 3.58 Å"], "largest_move_of_a_sheet_atom_A": 0.93, "cell_moment_muB": {"r²SCAN+rVV10": 1.0, "HSE06+rVV10": 1.0, "rev-vdW-DF2": 1.0, "RPBE": 1.0}, "highest_filled_and_lowest_empty_level_from_the_upper_vacuum_eV": {"r²SCAN+rVV10": [-5.4, -4.97], "HSE06+rVV10": [-5.58, -4.9]}}, "structures": {"about": "Cartesian positions in Å, from r²SCAN+rVV10, of the guest and of 24 of the sheet's atoms about its way.", "cell": [[14.737, 0.0, 0.0], [-7.368, 12.763, 0.0], [0.0, 0.0, 17.0]], "empty": ["Pt -1.81 1.04 -0.08", "Se -1.84 -1.06 -1.37", "Pt -3.67 4.24 0.03", "Se -1.80 3.12 1.31", "Se -3.71 2.14 -1.32", "Pt 0.00 -2.09 -0.08", "Se 1.81 -3.12 1.31", "Se 0.00 -4.29 -1.31", "Pt 1.81 1.04 -0.08", "Se 3.61 0.00 1.31", "Se 1.84 -1.06 -1.37", "Pt 0.00 4.24 -0.02", "Se 1.80 3.13 1.31", "Se 0.00 2.12 -1.37", "Se -1.85 5.31 -1.32", "Pt 3.67 -2.12 -0.02", "Se 3.71 2.14 -1.32", "Se 1.85 5.31 -1.32", "Pt -5.50 1.06 0.03", "Se -3.61 0.00 1.31", "Se -5.52 -1.05 -1.32", "Se -5.51 3.18 1.37", "Pt -3.67 -2.12 -0.02", "Se -1.81 -3.12 1.31"], "landing_from_above": ["Bi -0.03 0.03 1.71", "Pt -1.89 1.08 0.08", "Se -1.81 -1.04 -1.24", "Pt -3.70 4.26 -0.02", "Se -1.89 3.23 1.35", "Se -3.76 2.18 -1.41", "Pt 0.03 -2.15 0.02", "Se 1.87 -3.21 1.33", "Se -0.01 -4.35 -1.39", "Pt 1.89 1.05 0.04", "Se 3.73 -0.01 1.33", "Se 1.84 -1.06 -1.28", "Pt -0.01 4.24 0.03", "Se 1.85 3.18 1.36", "Se 0.00 2.07 -1.22", "Se -1.83 5.30 -1.32", "Pt 3.70 -2.14 -0.01", "Se 3.76 2.19 -1.40", "Se 1.83 5.30 -1.31", "Pt -5.55 1.07 -0.03", "Se -3.75 0.01 1.34", "Se -5.51 -1.07 -1.33", "Se -5.54 3.20 1.29", "Pt -3.68 -2.12 0.02", "Se -1.84 -3.18 1.35"], "landing_from_below": ["Bi -2.27 1.31 -2.79", "Pt -1.64 0.95 -0.15", "Se -1.74 -1.23 -1.39", "Pt -3.73 4.27 -0.11", "Se -1.87 3.05 1.11", "Se -4.38 2.53 -1.82", "Pt 0.07 -2.12 0.02", "Se 1.86 -3.15 1.43", "Se 0.02 -4.33 -1.27", "Pt 1.88 1.00 0.03", "Se 3.66 -0.04 1.43", "Se 1.89 -1.09 -1.25", "Pt -0.01 4.23 -0.05", "Se 1.78 3.13 1.35", "Se 0.19 2.12 -1.39", "Se -1.84 5.32 -1.39", "Pt 3.72 -2.15 0.08", "Se 3.76 2.15 -1.27", "Se 1.86 5.31 -1.29", "Pt -5.56 1.10 -0.11", "Se -3.57 0.10 1.11", "Se -5.53 -1.07 -1.39", "Se -5.53 3.19 1.27", "Pt -3.67 -2.11 -0.05", "Se -1.82 -3.11 1.35"]}, "notes_on_the_results": {"doubts": ["The finer k-mesh moved r²SCAN+rVV10's binding energy from 3.15 to 3.56 eV, so it probably depends on the cell's size too.", "The finer k-mesh moved r²SCAN+rVV10's barrier from 2.86 to 3.34 eV, so it probably depends on the cell's size too."]}, "run_times": ["relaxation with r²SCAN+rVV10 in our DFT code (3 atoms): 9 s on 8 vCPUs (AMD EPYC).", "starting structures, relaxed by the learned potential PET-MAD-S 1.6 (47 atoms): 26 s on 4 vCPUs (AMD EPYC).", "r²SCAN+rVV10 relaxations in our DFT code, with searches for lower electronic states, 20 runs (47 to 48 atoms): 102 to 458 s each on 16 vCPUs (AMD EPYC).", "a search for resting places and paths, by the learned potential PET-MAD-S 1.6 (48 atoms): 488 s on 8 vCPUs (Intel Xeon).", "r²SCAN+rVV10 climbing elastic band in our DFT code, with a search for lower electronic states at its top, 3 runs (48 atoms): 1,306 to 1,911 s each on 16 vCPUs (AMD EPYC).", "single points in our DFT code, with searches for lower electronic states, by r²SCAN+rVV10, rev-vdW-DF2, RPBE, 5 runs (1 to 48 atoms): 103 to 667 s each on 16 vCPUs (AMD EPYC).", "HSE06+rVV10 single point in our DFT code, started from r²SCAN+rVV10's, with searches for lower electronic states, 5 runs (1 to 48 atoms): 13 to 42 s each on one H200.", "single points in our DFT code, with searches for lower electronic states, by r²SCAN+rVV10 (47 atoms): 145 s on 16 vCPUs (AMD EPYC).", "r²SCAN+rVV10 relaxation of the solid metal in our DFT code (2 atoms): 45 s on 8 vCPUs (Intel Xeon)."]}